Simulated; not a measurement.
{"formula": "CdNiSnO4", "space_group": "Imma", "property": "magnetic ground state among collinear orders", "method": {"name": "r²SCAN+U (U = 2.4 eV on Ni)", "program": "dft", "known_error": "On oxides and halides with a U in our tests, it told rightly whether a magnet has a net moment or is an antiferromagnet in 158 of 184, missed measured ordered moments by 0.3 μB on average, and gave an order to 10 of 11 that really have none. Its competing phases and elements may have used any of our builds. Put on one zero, their energies agreed within 0.13 meV per atom in nine of ten, but about one magnetic run in fifty ended in another state."}, "notes": ["The moments are spins alone, and a site's is that within a sphere whose radius is about 0.4 of its atom's shortest bond.", "A label such as O1 counts that element's sites, in the structure's order.", "The values with spin–orbit coupling rest on a further run, with no atom moved and the spins started along c. All the others leave it out.", "In our tests on oxides of divalent Mn or Ni, the gap in r²SCAN with a U was mostly too narrow, by up to 1.8 eV."], "caution": "Some of these results are doubtful; see the notes after them.", "structure": {"cell": {"a": 6.232, "b": 6.38, "c": 8.86}, "sites": [["Cd", "4e", 0, 0.25, 0.638], ["Ni", "4c", 0.25, 0.25, 0.25], ["Sn", "4a", 0, 0, 0], ["O", "8h", 0, 0.0332, 0.2287], ["O", "8i", 0.2196, 0.25, 0.0091]], "relaxed_in": "r²SCAN+U (U = 2.4 eV on Ni)", "starting_structure": "a calculated one from the Alexandria database"}, "values": {"magnetic_order": "antiferromagnetic", "kind_of_order_is_decided_in_this_method": true, "net_moment_μB_per_formula_unit": 0.0, "site_moments_μB": {"Ni": [1.7, -1.7], "O1": [0.07, -0.07], "O2": [0.03, -0.03]}, "with_spin_orbit": {"sizes_of_spin_moments_μB": {"Ni": 1.7}}, "without_it_on_the_same_k_points": {"sizes_of_spin_moments_μB": {"Ni": 1.7}}, "list_of_orders": [{"order": "the ground state's order (spins opposed in none of the Ni–Ni pairs at 3.12 Å, all at 5.46 Å and none at 6.38 Å)", "energy_meV_per_magnetic_atom": -4.5}, {"order": "spins opposed in none of the Ni–Ni pairs at 3.12 Å, half at 5.46 Å and all at 6.38 Å", "energy_meV_per_magnetic_atom": -2.8}, {"order": "spins opposed in half of the Ni–Ni pairs at 3.12 Å, half at 5.46 Å and all at 6.38 Å", "energy_meV_per_magnetic_atom": -2.4}, {"order": "spins opposed in half of the Ni–Ni pairs at 3.12 Å, half at 5.46 Å and none at 6.38 Å", "energy_meV_per_magnetic_atom": -1.8}, {"order": "spins opposed in all of the Ni–Ni pairs at 3.12 Å, none at 5.46 Å and none at 6.38 Å", "energy_meV_per_magnetic_atom": -1.2}, {"order": "parallel spins", "energy_meV_per_magnetic_atom": 0}]}, "ground_state": {"method": "r²SCAN+U", "program": "dft", "energy_above_hull_meV_per_atom": 0}, "notes_on_the_results": {"notes": ["By their coarse meshes of k-points, the list's energies can be several meV off.", "Spins are parallel out to 3.12 Å, and opposed in all of the Ni–Ni pairs at 5.46 Å and in none at 6.23 Å. The spins form alternating (001) layers, 4.4 Å apart.", "This is the lowest state found from ten collinear starts. The list's distances and energies, per Ni, are from rougher runs with fewer k-points, on the structure relaxed from parallel spins. With the full k-points, and relaxed only where that promised a gain, this state lies 4.5 meV per Ni below parallel spins. Relaxing this order promised next to no gain, so its structure is the one to which the parallel start relaxed. The list leaves out further states, from +0.5 up."]}}